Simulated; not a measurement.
{"subject": "Diffusion of one Ag adatom at a B step (with a triangular microfacet) of Ir(111)", "series": ["Adatoms at a B step (with a triangular microfacet) of Ir(111), in which the adatom changes", "Ag adatoms at a B step (with a triangular microfacet) of metals' close-packed faces, in which the substrate's metal changes"], "substrate": "The cell has Ir₉₆ and one adatom, in 10.84 × 12.72 Å at 90°, and is 24.9 Å high. It was cut from the fcc crystal (a = 3.834 Å in r²SCAN+rVV10), with close-packed rows along x, and its lowest 48 atoms are held. The slab is the vicinal (3 3 2) face, whose straight steps have no kinks and lie only five or six rows apart. The clean slab was relaxed in each semilocal method, also from one random shake, which found nothing lower by over 0.02 eV. No other reconstruction was tried, whatever the real face does.", "method": {"r²SCAN+rVV10": "Plane-wave PAW in the DFT code, with a cutoff of 570 eV (the middle of a smooth one), 3 × 3 k-points centred on Γ, Gaussian smearing of 0.15 eV extrapolated to zero, and a dipole correction. Sites and saddles were run without spin, unless a test of each found a lower magnetic state. Each site and saddle is converged to 0.03 eV/Å on DFT's own forces, and each saddle's DFT curvature along its path is negative or nearly zero, unless a doubt says otherwise. Forces had an SCF tolerance of 1e-6 eV an atom, which is looser than the default. Each energy had the default, and the program's search for lower electronic states.", "PBEsol": "Converged in the same way at its own lattice constant (-0.1%), with a cutoff of 420 eV. Its points began at r²SCAN+rVV10's, and it had no search of its own for other sites or paths.", "RPBE": "Converged in the same way at its own lattice constant (+1.4%), with a cutoff of 420 eV. Its points began at r²SCAN+rVV10's, and it had no search of its own for other sites or paths.", "search": "The learned potential PET-MAD-S v1.6.0, corrected to this case's 30 r²SCAN+rVV10 points, proposed the structures. From 19 unlike places it found 7 sites and traced 4 paths between sites, and 3 exchanges with one surface atom, of which DFT followed the lowest if it came within about 0.6 eV of the hops. Every energy here is DFT's, but which sites a saddle joins, and the stability of each point in other directions, rest on that corrected potential. An exchange that DFT didn't follow can still end far below the adatom's lowest site.", "left_out": "The energies have no zero-point or thermal part, and no spin–orbit coupling. The cell is neutral, and the surface has no defects but those named."}, "known_errors": ["Against 5 measured barriers along steps, r²SCAN+rVV10's median error is 35% (0.27 eV), and against 10 measured Ehrlich–Schwoebel barriers it is 0.15 eV (120% of their mean size), with 0.68 eV the worst. PBEsol's are 39% and 136%, and RPBE's 30% and 98%. Always guessing the median measured value would err by 18% and 0.05 eV (44%), so both miss our marks. It was noticed afterwards that one measured descent probably counts from a trap at the step's brink. Counted so, r²SCAN+rVV10's median error falls to 0.10 eV (85%), which still misses. Real steps have kinks, at which descent can be easier. On flat faces, mostly of metals, r²SCAN+rVV10's barriers have a median error of 26% against 87 measurements, which misses our mark of 20%.", "Against 26 measured adsorption energies of metal atoms, nearly all on metals, r²SCAN+rVV10's median error is 26% (0.53 eV; always guessing the measured median gives 15%), and it binds too strongly in 21. That misses our mark of 10%.", "A harder search from other starts, begun on another potential, was made for 7 random cases of this sort (1 slower one had not ended, and may do worse). It changed none of 27 barriers by over 0.03 eV, and 1 more had a value in only one of the searches. Rearranged structures are only met by chance, and it met one over 0.1 eV below the usual search's lowest in none of those cases.", "In 4 random cases at steps, one more layer with a finer k-mesh and more vacuum changed barriers by a mean of 0.02 eV (4% of their mean size) and at most 0.05 eV, and adsorption energies by a mean of 0.01 eV (1% or less of their mean size) and at most 0.01 eV. It changed one case's Ehrlich–Schwoebel barriers by more, from +0.09 to -0.06 eV by a hop, and from -0.07 to -0.16 by exchange. Wider terraces weren't tried. "], "meanings": "An adsorption energy is from the clean slab and the free atom, and is negative where the atom binds. The terrace's hop runs along the step, between the first and second rows behind the edge's own. A barrier for descending counts from the lowest site at the brink, or from the terrace's if the brink has none. An Ehrlich–Schwoebel barrier is the descent's saddle less that of the terrace's hop. In an exchange the adatom takes the place of an atom of the edge, and pushes it out to the step's foot. Exchange on the terrace and along the foot isn't covered, though on some (100) faces it is the terrace's easier move.", "doubts": ["Some of these results are doubtful; see the notes after them."], "energies_eV": {"barrier for hopping on the terrace": {"r²SCAN+rVV10": 0.111, "PBEsol": 0.119, "RPBE": 0.087}, "barrier for hopping along the step's foot": {"r²SCAN+rVV10": 0.413, "PBEsol": 0.462, "RPBE": 0.315}, "barrier for descending by a hop": {"r²SCAN+rVV10": 0.366, "PBEsol": 0.352, "RPBE": 0.259}, "Ehrlich–Schwoebel barrier, by a hop": {"r²SCAN+rVV10": 0.258, "PBEsol": 0.19, "RPBE": 0.125}, "energy at the step's foot, from the terrace": {"r²SCAN+rVV10": -0.547, "PBEsol": -0.571, "RPBE": -0.332}, "adsorption energy at the step's foot": {"r²SCAN+rVV10": -3.52, "PBEsol": -3.436, "RPBE": -2.396}}, "agreement_between_methods": ["The barrier for hopping along the step's foot spans 0.147 eV among these 3 methods, or 37% of their mean size.", "The adsorption energy at the step's foot spans 1.124 eV among these 3 methods, or 36% of their mean size.", "They agree on the sign of each energy that more than one of them gives."], "rates_per_second": {"about": "At 25, 100, 250 and 400 °C, for crossing one copy of that saddle from the site that its barrier counts from, by transition-state theory with no tunnelling or recrossing. Every method takes r²SCAN+rVV10's prefactors, which treat the adatom alone, on a held slab, as a quantum harmonic oscillator. The prefactors haven't been checked against measurements, and an error of 0.1 eV in a barrier changes a rate 49-fold at 25 °C and 5.6-fold at 400 °C.", "hopping on the terrace": {"prefactor": "1.3e12, 1.3e12, 1.3e12, 1.3e12 (from vibrations of 1.7, 1.8 and 4.4 THz at the site, and 2.2 and 4.4 THz across the saddle)", "note": "The barrier is under 3 kT from 100 °C in RPBE, and from 250 °C in r²SCAN+rVV10 and PBEsol. The motion is then no longer by separate hops, and the rate is only a scale.", "r²SCAN+rVV10": "1.8e10, 4.2e10, 1.1e11, 2.0e11", "PBEsol": "1.3e10, 3.3e10, 9.6e10, 1.7e11", "RPBE": "4.5e10, 8.9e10, 1.9e11, 3.0e11", "fastest_over_slowest": "3.5, 2.7, 2, 1.7"}, "hopping along the step's foot": {"prefactor": "1.8e12, 1.8e12, 1.8e12, 1.8e12 (from vibrations of 1.9, 3.0 and 3.9 THz at the site, and 3.4 and 3.7 THz across the saddle)", "r²SCAN+rVV10": "1.8e5, 4.7e6, 1.8e8, 1.4e9", "PBEsol": "2.7e4, 1.0e6, 6.2e7, 6.1e8", "RPBE": "8.3e6, 9.8e7, 1.6e9, 7.7e9", "fastest_over_slowest": "3.1e2, 97, 26, 13"}, "descending by a hop": {"prefactor": "1.4e12, 1.4e12, 1.4e12, 1.4e12 (from vibrations of 1.7, 1.8 and 4.4 THz at the site, and 2.2 and 4.3 THz across the saddle)", "r²SCAN+rVV10": "9.3e5, 1.6e7, 4.2e8, 2.6e9", "PBEsol": "1.6e6, 2.5e7, 5.8e8, 3.3e9", "RPBE": "6.0e7, 4.5e8, 4.6e9, 1.6e10", "fastest_over_slowest": "64, 28, 11, 6.3"}}, "sites_and_saddles_in_r²SCAN+rVV10": {"terrace site": {"nearest_neighbours_A": "2 Ir at 2.72, 1 Ir at 2.73", "distance_beyond_the_edge's_row_A": -2.98, "height_over_the_edge's_row_A": 2.26, "most_displaced_atom_of_the_slab": "Ir, by 0.04 Å", "adatom's_Bader_charge_e": 0.25, "adatom's_Hirshfeld_moment_muB": 0.0, "change_in_the_work_function_eV": -0.54, "atoms_around_the_adatom_A": "Ag 0.00 0.00 0.00; Ir 1.39 1.12 -2.06; Ir -1.39 1.12 -2.06; Ir 0.00 -1.20 -2.45; Ir 0.00 3.34 -1.70; Ir 2.72 -1.17 -2.45; Ir -2.72 -1.17 -2.45"}, "saddle on the terrace": {"energy_over_the_terrace_site_eV": 0.111, "nearest_neighbours_A": "2 Ir at 2.66", "distance_beyond_the_edge's_row_A": -3.42, "height_over_the_edge's_row_A": 2.31, "most_displaced_atom_of_the_slab": "Ir, by 0.04 Å", "adatom's_Bader_charge_e": 0.26, "adatom's_Hirshfeld_moment_muB": 0.0, "change_in_the_work_function_eV": -0.55, "adatom's_rough_share_of_the_motion_along_the_path": 0.99, "atoms_around_the_adatom_A": "Ag 0.00 0.00 0.00; Ir -0.73 -0.76 -2.44; Ir 0.66 1.58 -2.04; Ir 2.00 -0.73 -2.41; Ir -2.07 1.54 -2.02; Ir -0.72 3.78 -1.67; Ir 0.64 -3.06 -2.83; Ir 3.36 1.55 -2.03"}, "site at the brink": {"energy_over_the_terrace_site_eV": 0.003, "nearest_neighbours_A": "1 Ir at 2.70, 2 Ir at 2.73", "distance_beyond_the_edge's_row_A": -0.72, "height_over_the_edge's_row_A": 2.24, "most_displaced_atom_of_the_slab": "Ir, by 0.04 Å", "adatom's_Bader_charge_e": 0.2, "adatom's_Hirshfeld_moment_muB": 0.0, "change_in_the_work_function_eV": -0.53, "atoms_around_the_adatom_A": "Ag 0.00 0.00 0.00; Ir 0.00 -1.15 -2.44; Ir 1.38 1.13 -2.07; Ir -1.38 1.13 -2.07; Ir -2.72 -1.12 -2.44; Ir 2.72 -1.12 -2.44"}, "saddle of the descent by a hop": {"energy_over_the_terrace_site_eV": 0.369, "nearest_neighbours_A": "2 Ir at 2.65", "distance_beyond_the_edge's_row_A": 1.15, "height_over_the_edge's_row_A": 1.99, "most_displaced_atom_of_the_slab": "Ir, by 0.05 Å", "adatom's_Bader_charge_e": 0.17, "adatom's_Hirshfeld_moment_muB": 0.0, "change_in_the_work_function_eV": -0.46, "adatom's_rough_share_of_the_motion_along_the_path": 1.0, "atoms_around_the_adatom_A": "Ag 0.00 0.00 0.00; Ir -1.39 -0.76 -2.13; Ir 1.39 -0.76 -2.13; Ir 0.00 -2.99 -2.51; Ir 0.00 0.53 -3.99; Ir 4.07 -0.78 -2.15; Ir -4.07 -0.78 -2.15"}, "site at the step's foot": {"energy_over_the_terrace_site_eV": -0.547, "nearest_neighbours_A": "1 Ir at 2.75, 2 Ir at 2.81, 2 Ir at 2.83", "distance_beyond_the_edge's_row_A": 2.48, "height_over_the_edge's_row_A": 0.16, "most_displaced_atom_of_the_slab": "Ir, by 0.09 Å", "adatom's_Bader_charge_e": 0.21, "adatom's_Hirshfeld_moment_muB": 0.0, "change_in_the_work_function_eV": -0.15, "atoms_around_the_adatom_A": "Ag 0.00 0.00 0.00; Ir 0.00 -1.13 -2.51; Ir -1.37 1.21 -2.13; Ir 1.37 1.21 -2.13; Ir -1.36 -2.41 -0.57; Ir 1.36 -2.41 -0.57; Ir -2.72 -1.10 -2.44; Ir 2.72 -1.10 -2.44; Ir 0.00 3.48 -1.73"}, "saddle along the step's foot": {"energy_over_the_terrace_site_eV": -0.134, "nearest_neighbours_A": "1 Ir at 2.64, 1 Ir at 2.66", "distance_beyond_the_edge's_row_A": 2.62, "height_over_the_edge's_row_A": 0.37, "most_displaced_atom_of_the_slab": "Ir, by 0.03 Å", "adatom's_Bader_charge_e": 0.25, "adatom's_Hirshfeld_moment_muB": 0.0, "change_in_the_work_function_eV": -0.22, "adatom's_rough_share_of_the_motion_along_the_path": 0.99, "atoms_around_the_adatom_A": "Ag 0.00 0.00 0.00; Ir 0.00 1.12 -2.39; Ir 0.00 -2.53 -0.80; Ir -1.36 -1.20 -2.68; Ir 1.36 -1.20 -2.68; Ir -2.71 1.11 -2.37; Ir 2.72 1.11 -2.37; Ir -2.71 -2.51 -0.81; Ir 2.71 -2.51 -0.81; Ir -1.36 3.39 -1.97; Ir 1.36 3.39 -1.97"}}, "clean_surface": {"work_function_eV": {"r²SCAN+rVV10": 5.41, "PBEsol": 5.41, "RPBE": 5.15}}, "free_atom": {"moment_muB": {"r²SCAN+rVV10": 1.0, "PBEsol": 1.0, "RPBE": 1.0}}, "notes_on_the_results": {"doubts": ["For the terrace site, saddle on the terrace, site at the brink, saddle along the step's foot and clean slab, the program warned in r²SCAN+rVV10 that it couldn't rule out a lower magnetic state."]}, "run_times": ["r²SCAN+rVV10 relaxation of a bulk metal in the DFT code (1 atoms): 12 s on 8 vCPUs (AMD EPYC).", "r²SCAN+rVV10 relaxation of a clean slab (96 atoms): 2,454 s on 16 vCPUs (AMD EPYC).", "search for sites and paths on the learned potential PET-MAD-S v1.6.0 (97 atoms): 223 s on 8 vCPUs (Intel Xeon).", "r²SCAN+rVV10 single points that steer the search in the DFT code, 4 runs (97 atoms): 116 to 1,711 s each on 16 vCPUs (AMD EPYC, AMD EPYC 9755, Intel Xeon Platinum 8259CL).", "search for sites and paths on the learned potential PET-MAD-S v1.6.0, corrected to the DFT points so far, 3 runs (97 atoms): 232 to 365 s each on 8 vCPUs (AMD EPYC).", "r²SCAN+rVV10 points that settle a minimum, and its search for lower states, in the DFT code, 4 runs (97 atoms): 3,465 to 11,134 s each on 16 vCPUs (Intel Xeon).", "r²SCAN+rVV10 points that settle a saddle, and its search for lower states, in the DFT code, 2 runs (97 atoms): 3,663 to 3,995 s each on 16 vCPUs (AMD EPYC, Intel Xeon).", "convergence of a site or saddle in the DFT code, with no result as it ran out of memory: 4,502 s on 16 vCPUs (Intel Xeon).", "r²SCAN+rVV10 points that settle a saddle, and its search for lower states, in the DFT code (97 atoms): 1,648 s on 32 vCPUs (AMD EPYC).", "r²SCAN+rVV10 single point of a clean slab, with the search for lower states, in the DFT code (96 atoms): 2,422 s on 16 vCPUs (AMD EPYC).", "r²SCAN+rVV10 states of a free atom in the DFT code (1 atoms): 38 s on 8 vCPUs (AMD EPYC).", "r²SCAN+rVV10 single points for the adatom's vibrations in the DFT code, 6 runs (97 atoms): 450 to 1,170 s each on 16 vCPUs (AMD EPYC, Intel Xeon, Intel Xeon 6975P-C).", "PBEsol relaxation of a bulk metal in the DFT code (1 atoms): 8 s on 8 vCPUs (AMD EPYC).", "PBEsol relaxation of a clean slab, 2 runs (96 atoms): 67 to 348 s each on 16 vCPUs (AMD EPYC).", "PBEsol single point of a clean slab, with the search for lower states, in the DFT code (96 atoms): 370 s on 16 vCPUs (AMD EPYC).", "PBEsol states of a free atom in the DFT code (1 atoms): 9 s on 8 vCPUs (AMD EPYC).", "PBEsol points that settle a minimum, and its search for lower states, in the DFT code, 3 runs (97 atoms): 447 to 1,027 s each on 16 vCPUs (AMD EPYC, Intel Xeon).", "PBEsol points that settle a saddle, and its search for lower states, in the DFT code, 3 runs (97 atoms): 1,074 to 1,269 s each on 16 vCPUs (Intel Xeon).", "RPBE relaxation of a bulk metal in the DFT code (1 atoms): 9 s on 8 vCPUs (AMD EPYC).", "RPBE relaxation of a clean slab, 2 runs (96 atoms): 52 to 372 s each on 16 vCPUs (AMD EPYC).", "RPBE single point of a clean slab, with the search for lower states, in the DFT code (96 atoms): 360 s on 16 vCPUs (AMD EPYC).", "RPBE states of a free atom in the DFT code (1 atoms): 10 s on 8 vCPUs (AMD EPYC).", "RPBE points that settle a minimum, and its search for lower states, in the DFT code, 3 runs (97 atoms): 590 to 1,020 s each on 16 vCPUs (AMD EPYC, Intel Xeon).", "RPBE points that settle a saddle, and its search for lower states, in the DFT code, 3 runs (97 atoms): 651 to 1,088 s each on 16 vCPUs (AMD EPYC, Intel Xeon)."]}